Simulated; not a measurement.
{"formula": "Cs3TiF7", "space_group": "P4/mbm", "property": "dielectric response", "method": {"name": "r²SCAN perturbation theory, at 0 K", "program": "dft", "known_error": "In our tests against measurements, in r²SCAN, electronic permittivities under 5, in transition metals' compounds, were typically 10% off (4 crystals), and static ones under 20 were 4% off (85, mostly measured at room temperature)."}, "notes": ["The indices and the reflectance, at normal incidence, hold well below the gap and above the vibrations, and the polarisability is by Clausius and Mossotti's relation. A single permittivity is a mean over directions, and the single index and the reflectance follow from the mean electronic permittivity. The principal indices are listed lowest first, and the birefringence is their spread.", "Tensors have x along a and y in the plane of a and b, and a Born tensor is that of the atom at its site's listed position, with a row for each direction of the field. An element's sites are numbered in the structure's order.", "The listed frequencies are harmonic, at Γ and transverse, with each degenerate set given once. Stability away from Γ wasn't calculated.", "The remaining notes are on the crystal's structure and ground state.", "The gap of a halide in r²SCAN is typically 25 to 35% too narrow, by our tests."], "values": {"static_permittivity": 10.2, "electronic_permittivity": 2.33, "ionic_permittivity": 7.83, "refractive_index": 1.53, "principal_refractive_indices": [1.52, 1.52, 1.535], "birefringence": 0.015, "reflectance_below_the_gap": 0.043, "electronic_polarisability_Å3_per_formula_unit": 16.3, "static_permittivity_tensor": [[9.0, 0, 0], [0, 9.0, 0], [0, 0, 12.5]], "electronic_permittivity_tensor": [[2.31, 0, 0], [0, 2.31, 0], [0, 0, 2.36]], "born_charges_e": [{"site": "Cs1", "mean": 1.33, "tensor": [[1.33, 0.03, 0], [-0.03, 1.33, 0], [0, 0, 1.31]]}, {"site": "Cs2", "mean": 1.37, "tensor": [[1.34, 0.04, 0], [0.04, 1.34, 0], [0, 0, 1.42]]}, {"site": "Ti", "mean": 4.38, "tensor": [[4.28, 0.08, 0], [0.08, 4.28, 0], [0, 0, 4.6]]}, {"site": "F1", "mean": -1.29, "tensor": [[-1.31, 0.03, 0], [-0.03, -1.31, 0], [0, 0, -1.26]]}, {"site": "F2", "mean": -1.17, "tensor": [[-1.35, -0.55, 0], [-0.55, -1.35, 0], [0, 0, -0.83]]}, {"site": "F3", "mean": -1.2, "tensor": [[-1.07, -0.3, 0.46], [-0.3, -1.07, 0.46], [0.48, 0.48, -1.46]]}], "infrared_active_frequencies_cm-1": [39, 43, 46, 58, 75, 82, 96, 104, 117, 151, 157, 175, 275, 283, 290, 552, 562, 605], "permittivity_that_each_adds": [0.69, 1.57, 0.7, 0.27, 0.59, 0.37, 0.76, 0.95, 1.11, 0.0, 0.05, 0.0, 0.04, 0.08, 0.05, 0.37, 0.21, 0.0], "other_optical_frequencies_cm-1": [39, 39, 58, 60, 64, 68, 70, 72, 75, 78, 85, 89, 96, 145, 150, 163, 272, 275, 276, 278, 284, 290, 471, 474, 487, 563, 600, 601], "highest_polar_longitudinal_frequency_cm-1": 637}, "structure": {"cell": {"a": 8.41, "c": 6.311}, "sites": [["Cs", "2a", 0, 0, 0], ["Cs", "4h", 0.191, 0.691, 0.5], ["Ti", "2d", 0, 0.5, 0], ["F", "2b", 0, 0, 0.5], ["F", "4g", 0.1573, 0.6573, 0], ["F", "8k", 0.3898, 0.8898, 0.2123]], "relaxed_in": "r²SCAN", "starting_structure": "a measured one from the Crystallography Open Database"}, "ground_state": {"method": "r²SCAN", "program": "dft", "energy_above_hull_meV_per_atom": 0, "magnetic_order": "none"}, "notes_on_the_results": {"notes": ["Of the 7.83 that the ions add to the mean permittivity, 1.57 comes from the vibration at 43 cm⁻¹ (kinetic energy 81% Cs and 16% F), 1.11 from that at 117 cm⁻¹ (96% F) and 0.95 from that at 104 cm⁻¹ (46% F and 45% Cs). The lowest vibration that adds 0.1 or more is at 39 cm⁻¹ (83% Cs and 12% F), and adds 0.69. The polar vibrations' mean frequency, weighted by what each adds and taken over inverse squares, is 61 cm⁻¹.", "The lowest optical vibration's kinetic energy is 83% Cs and 12% F, and the highest one's 54% F and 46% Ti.", "The structure's symmetry forbids piezoelectricity."]}, "run_times": {"this_property": ["r²SCAN DFPT Γ-point phonons, permittivity and Born charges with their ground state (22 atoms, 24 k-points, further k-points of its own for the field's response): 47 s on 16 vCPUs (AMD EPYC)."]}}